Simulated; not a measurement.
{"fragment": "Ru(C6H6)(chd)", "formula": "RuC12H14", "covered_by": "O*, 8 in the cell, or 5.0 a nm²", "abbreviations": {"chd": "1,3-cyclohexadiene, C6H8", "C6H6": "benzene, C6H6"}, "face": "Ru(0001)", "about": "Part of a network of reactions for the thermal atomic layer deposition of Ru on itself. The slab was cut from the crystal at rev-vdW-DF2's lattice (a = 2.711, c = 4.276 Å), and is 6.4 Å thick, with its lowest 50% of atoms held. In rev-vdW-DF2's tests of this slab with Cl, CO and an adatom, a finer k-mesh than the energies' moved an energy of adsorption by up to 0.01 eV (0.5%), a wider cell (where the site was the same) by 0.01 eV (0.6%), and more held layers by 0.07 eV (3.3%), where the percentages are of those energies' mean size.", "method": "Plane-wave PAW DFT in our DFT code. rev-vdW-DF2 made the structures and vibrations, from starts that learned potentials proposed, and r²SCAN+rVV10, optB88-vdW and RPBE are single points on those structures. optB88-vdW is close kin to rev-vdW-DF2, so their agreement shows little. RPBE has no dispersion, so it binds large fragments too weakly, to the slab and to each other. A star marks what is adsorbed. Energies are electronic, with no zero-point energy unless they say so. PET-MAD ran with D3 dispersion. The slab is Ru100, with its lowest 50 atoms held, in a cell of 1.59 nm² by 27.5 Å, with a dipole correction. Its k-mesh is 2×2 shifted for structures and 3×3 shifted for energies, which are extrapolated from a Gaussian smearing of 0.2 eV. Each energy had a search for lower electronic states. rev-vdW-DF2's also tested for a magnet, and the other methods have spin only where it found one. In a bond or a structure the slab's atoms are marked (s) and the layer's (l), and z is from the slab's highest atom under the layer alone. Atoms count as bonded within 1.22 times the sum of their covalent radii plus 0.1 Å, and hollows of different stacking aren't told apart. Wavenumbers are with the slab held still, so by the reduced mass the stretch of a bond to one of its atoms is too low, by up to about half where that atom is much the lighter. The layer is held still too, so the stretch of a heavy atom's bond to one of its light atoms can be several times too low. The layer's copies are spectators, and whatever the equation names is added to them. Every structure has that same count, which stay whole on the slab but are arranged anew, and its energy is taken against the layer alone, as its own search arranged it, which needn't be the lowest way. What is added can squeeze the spectators into the rest of a small cell, which can cost more than on a wide face at this coverage. Only a metal atom that is added, bare or in a complex, may bond to spectators, and not if one of its ligands is their like. Any other bond to one counts as another species, and so as another step. Whether such a layer would form, or last at a process's temperature, isn't tested here.", "the_layer_alone_in_rev-vdW-DF2": {"copies_by_their_bonds": {"O to 3 Ru": 8}}, "known_errors": ["Against 9 binding energies of H, O and small molecules on Ru, Rh and Ir, derived from measurements, the mean absolute error was 0.33 eV (29% of the mean size) in rev-vdW-DF2, 0.49 (43%) in r²SCAN+rVV10, 0.33 (29%) in optB88-vdW and 0.29 (25%) in RPBE. In rev-vdW-DF2, all of them were too strong. RPBE's error is mostly that of NH₃ and two alkanes, which it binds too weakly or not at all. In rev-vdW-DF2, 7 differences between them of over 0.2 eV (0.61 on average) were 25% off, and 100% had the right sign. So rev-vdW-DF2 missed our pass mark (0.2 eV and 25%, with differences under 50% off and 85% right in sign). Trends between faces are barely tested. No measured case had a halogen, a precursor or a large ligand, or was on Mo or a compound.", "In all 26 whole reactions that were checked against tabulated enthalpies (of metal halides, carbonyls and RuO₄), all four methods put the way from the gaseous precursor to the film too far uphill, by a mean 1.6 to 1.9 eV a molecule (47% to 57% of the mean size). Their spread doesn't show this error, and how it's shared among the steps is unknown.", "That check is of clean faces. Among spectators only two values were checked, water's binding among O on Ru and CO's barrier to burning among O on Rh (with 0.44 of a layer, against the measured 0.5), and the mean absolute error was 0.18 eV (20% of the mean size) in rev-vdW-DF2, 0.33 (37%) in r²SCAN+rVV10, 0.18 (21%) in optB88-vdW and 0.27 (30%) in RPBE. These are too few for a pass.", "A lower arrangement may exist. A fragment that is no step's reactant has seldom had such a start.", "Of 161 random states and tops on covered faces, a search twice as long from another seed found one lower by over 0.1 eV for 29 (18%), by 1.12 eV at most, and only a higher one for 25. It found one for 1 of the 2 that had none.", "In 14 random cases with no spin in the narrower cells, VASP's r²SCAN+rVV10 gave the saddles' heights over their two ends within 0.008 eV of this program's on average (1.0% of their mean size), and 0.04 eV at worst."], "search": "The learned potential PET-MAD relaxed 56 starts, and then 32 changes to the lowest. The starts brought the free molecule down onto the layer or into a hole in it, or took its poses from the clean face, so a lower form may lie behind a barrier. Another learned potential relaxed the lowest again. DFT relaxed 5 of the proposed structures.", "reaction": "Ru(C6H6)(chd)(g) → Ru(C6H6)(chd)*", "its_energy_eV": {"covered": {"rev-vdW-DF2": -1.63, "r²SCAN+rVV10": -2.0, "optB88-vdW": -1.59, "RPBE": 0.46, "range": "2.46 eV, 173% of their mean size (0.41 eV without RPBE)", "signs": "differ, but only by RPBE's"}, "clean": {"rev-vdW-DF2": -1.76, "r²SCAN+rVV10": -2.15, "optB88-vdW": -1.65, "RPBE": 0.2}}, "rise_from_the_clean_face_eV": {"rev-vdW-DF2": 0.13, "r²SCAN+rVV10": 0.15, "optB88-vdW": 0.06, "RPBE": 0.27, "range": "0.21 eV, 138% of their mean size (0.09 eV without RPBE)", "signs": "agree"}, "in_rev-vdW-DF2": {"bonded": "C to 1 Ru (×4)", "bonded_on_the_clean_face": "C to 1 Ru (×3)", "bonds_to_the_slab_Å": {"C16–Ru(s)": [2.46], "C18–Ru(s)": [2.3], "C22–Ru(s)": [2.35], "C26–Ru(s)": [2.33]}, "own_bonds_Å": {"Ru1–C2": 2.13, "Ru1–C4": 2.13, "C2–C4": 1.43, "Ru1–C6": 2.15, "C4–C6": 1.44, "C6–C8": 1.52, "C8–C11": 1.54, "Ru1–C14": 2.15, "C2–C14": 1.43, "C11–C14": 1.52, "Ru1–C16": 2.29, "Ru1–C18": 2.29, "C16–C18": 1.47, "Ru1–C20": 2.25, "C18–C20": 1.45, "Ru1–C22": 2.3, "C20–C22": 1.46, "Ru1–C24": 2.11, "C22–C24": 1.46, "Ru1–C26": 2.3, "C16–C26": 1.45, "C24–C26": 1.45}, "bader_charge_e": 0.18, "bader_charges_e": {"Ru1": 0.66, "C2": -0.1, "C4": -0.1, "C6": -0.11, "C8": 0.06, "C11": 0.06, "C14": -0.11, "C16": -0.17, "C18": -0.18, "C20": -0.14, "C22": -0.17, "C24": -0.09, "C26": -0.14}, "work_function_eV": {"the_layer_alone": 5.69, "with_it": 4.3}, "wavenumbers_cm-1": "30 39 54 67 78 86 99 122 154 180 223 279 298 371 382 389 416 423 440 515 518 559 563 574 612 771 783 812 816 829 833 852 868 876 887 897 906 920 925 928 943 964 986 996 1004 1056 1071 1081 1098 1107 1127 1164 1223 1240 1274 1287 1300 1314 1350 1359 1374 1383 1385 1412 1419 1440 1450 2902 2914 2959 2977 3034 3036 3066 3067 3081 3082 3089 3091 3107 3108", "to_the_nearest_spectators_Å": ["H25–O(l) 2.33", "H21–O(l) 2.35", "H19–O(l) 2.57"], "structure_Å": "Ru1 0.00 0.00 4.00; C2 0.76 0.75 5.85; H3 1.42 1.62 5.87; C4 -0.66 0.89 5.83; H5 -1.12 1.88 5.83; C6 -1.38 -0.33 5.61; H7 -2.45 -0.23 5.39; C8 -0.98 -1.60 6.32; H9 -1.44 -2.46 5.81; H10 -1.40 -1.60 7.35; C11 0.56 -1.76 6.35; H12 0.86 -2.70 5.86; H13 0.93 -1.83 7.39; C14 1.24 -0.59 5.66; H15 2.31 -0.72 5.47; C16 -1.33 -0.38 2.19; H17 -2.35 -0.74 2.38; C18 -0.24 -1.36 2.17; H19 -0.45 -2.40 2.42; C20 1.12 -0.85 2.24; H21 1.94 -1.55 2.42; C22 1.39 0.58 2.27; H23 2.40 0.89 2.54; C24 0.28 1.48 2.52; H25 0.48 2.54 2.72; C26 -1.08 1.05 2.26; H27 -1.90 1.72 2.51; Ru(s) -1.29 0.68 -0.03; Ru(s) 0.11 -1.62 -0.09; Ru(s) 1.44 0.71 -0.08; O(l) 1.56 3.88 1.15; O(l) 2.81 -3.32 1.15; O(l) -2.54 -3.18 1.13"}, "run_times": ["a search for a fragment's layers with the learned potential PET-MAD (137 atoms): 3,325 s on 16 vCPUs (AMD EPYC).", "anneals by molecular dynamics, and relaxations with a learned potential, and not DFT (108 atoms): 91 s on one shared H100.", "relaxations with a learned potential, and not DFT, 2 runs (108 to 135 atoms): 1 s each on one shared H100.", "rev-vdW-DF2 relaxation of a slab in our DFT code, 9 runs (108 to 135 atoms): 76 to 4,402 s each on 16 vCPUs (AMD EPYC, Intel Xeon).", "rev-vdW-DF2 single point on a slab in our DFT code, with a search for lower electronic states, 3 runs (108 atoms): 48 to 780 s each on 16 vCPUs (AMD EPYC).", "a search for a fragment's poses with the learned potential PET-MAD (127 atoms): 364 s on 16 vCPUs (AMD EPYC).", "a search for a fragment's poses among spectators with the learned potential PET-MAD, 2 runs (135 atoms): 300 to 375 s each on 16 vCPUs (AMD EPYC).", "r²SCAN+rVV10 single point on a slab in our DFT code, with a search for lower electronic states, 2 runs (108 to 135 atoms): 284 to 522 s each on 16 vCPUs (AMD EPYC).", "optB88-vdW single point on a slab in our DFT code, with a search for lower electronic states, 2 runs (108 to 135 atoms): 93 to 195 s each on 16 vCPUs (AMD EPYC).", "RPBE single point on a slab in our DFT code, with a search for lower electronic states, 2 runs (108 to 135 atoms): 75 to 142 s each on 16 vCPUs (AMD EPYC).", "a run of our DFT code that needed more memory (135 atoms): 492 s on 16 vCPUs (AMD EPYC).", "rev-vdW-DF2 single point on a slab in our DFT code, with a search for lower electronic states (135 atoms): 530 s on 32 vCPUs (AMD EPYC).", "rev-vdW-DF2 force constants of an adsorbate by finite differences in our DFT code, 5 runs (135 atoms): 1,661 to 1,966 s each on 16 vCPUs (AMD EPYC)."]}